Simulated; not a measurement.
{"formula": "Cr5B3", "space_group": "I4/mcm", "property": "relaxed structure and ground state", "method": {"name": "BLYP", "program": "dft", "in_general": "The crystal is relaxed with density functional theory in a plane-wave PAW code, using BLYP, a GGA functional, with spin. DFT starts from a learned potential's guess (PET-MAD or PET-OMat) where that lies near the starting structure, and from the starting structure too where the guess goes far. A few collinear magnetic orders are tried wherever a moment survives, and the relaxation keeps the starting symmetry unless such an order lowers it. All this is at 0 K, for perfectly ordered crystals, without zero-point energy, spin–orbit coupling, a Hubbard U or long-range dispersion forces."}, "values": {"volume_Å3_per_atom": 9.48, "density_g_per_cm3": 6.4, "formation_energy_eV_per_atom": -0.311, "band_gap_eV": 0.0, "magnetic_order": "none"}, "structure": {"cell": {"a": 5.493, "c": 10.057}, "sites": [["Cr", "4c", 0, 0, 0], ["Cr", "16l", 0.1725, 0.6725, 0.146], ["B", "4a", 0, 0, 0.25], ["B", "8h", 0.3837, 0.8837, 0]], "relaxed_in": "BLYP", "starting_structure": "a calculated one from the Materials Project", "before_relaxation": {"space_group": "I4/mcm", "cell": {"a": 5.41, "c": 9.864}, "sites": [["Cr", "4c", 0, 0, 0], ["Cr", "16l", 0.1711, 0.6711, 0.146], ["B", "4a", 0, 0, 0.25], ["B", "8h", 0.3819, 0.8819, 0]]}}, "notes_on_the_results": {"notes": ["Relaxed Cr₅B₃: space group I4/mcm, 16 atoms in the primitive cell, 9.48 Å³ per atom, 6.40 g/cm³", "Neighbours: Cr1 has 6 B (4 at 2.20 and 2 at 2.51 Å) and 8 Cr at 2.51 Å [CrB₆ octahedron, uneven bonds]. Cr2 has 5 B (2 at 2.18, 1 at 2.20 and 2 at 2.29 Å) and 11 Cr at 2.41 to 2.94 Å. B1 has 10 Cr (8 at 2.29 and 2 at 2.51 Å). B2 has 1 B at 1.81 Å and 8 Cr (4 at 2.18 and 4 at 2.20 Å).", "Formation energy: −0.311 eV per atom, from antiferromagnetic bcc Cr (space group Im-3m) and α-rhombohedral B (space group R-3m).", "Magnetism: no moments. No lower state came from starting with parallel or opposed spins.", "Band gap (BLYP): none, so it is a metal. The density of states at the Fermi level, averaged over about 0.1 eV, is 0.83 per eV per atom."]}, "run_times": {"this_calculation": ["The learned potential PET-OMat, first guess at the structure, which DFT may not use (16 atoms): 9 s on 4 vCPUs (AMD EPYC).", "BLYP single point, 19 runs: from 5 s (16 atoms, 75 k-points, spin-polarised) to 25 s (16 atoms, 200 k-points, spin-polarised, light settings) on 4 vCPUs (AMD EPYC), summing to 4.1 min.", "BLYP single point (16 atoms, 200 k-points, spin-polarised, light settings): 7 s on 16 vCPUs (AMD EPYC).", "BLYP relaxation (16 atoms, 245 k-points, 7 steps): 10 s on 4 vCPUs (AMD EPYC).", "BLYP single point with band energies (16 atoms, 288 k-points, bands at 153 k-points): 14 s on 16 vCPUs (AMD EPYC).", "Together these used 23 vCPU-minutes."]}}